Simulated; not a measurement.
{"formula": "Ti3In", "space_group": "P6_3/mmc", "property": "core-level shift in X-ray photoemission", "of": {"line": "In 3d", "reference": "indium, in space group 139"}, "method": {"name": "r²SCAN without spin–orbit coupling, with a core electron lifted to the Fermi level on one atom in a supercell of 48 atoms, and the valence electrons relaxed (ΔSCF). Our own script subtracts the reference crystal's result", "program": "VASP 6.6.1", "known_error": "In our tests on 43 lines of metals it missed the measured shifts by 0.3 eV on average, and Pd's and Pt's in intermetallics were about 0.6 too high."}, "notes": ["A positive shift is a higher binding energy than the reference's. The initial-state part is from the level's depth in the ground state, and the screening part is positive where the hole is screened less well than in the reference. Satellites, vibrations and surfaces are left out.", "The level's depth is from the crystal's own cell, and the screening part from two runs of the supercell with the same settings, with the hole and without. There the hole's atom is a species of its own, and the others may have softer PAW files.", "The reference was calculated at its measured structure.", "The remaining notes are on the crystal's structure and ground state.", "A real form can lie above another if it is made at high pressure or temperature. DFT can also misrank two forms, as r²SCAN puts rutile above anatase, and hcp Co above bcc."], "caution": "The crystal's structure or ground state is in some doubt; see the notes after the results.", "structure": {"cell": {"a": 5.9, "c": 4.771}, "sites": [["Ti", "6h", 0.8345, 0.669, 0.25], ["In", "2c", "1/3", "2/3", 0.25]], "relaxed_in": "r²SCAN", "starting_structure": "a calculated one from the Materials Project"}, "values": {"binding_energy_from_the_fermi_level_eV": 443.02, "binding_energy_shift_eV": -0.88, "initial_state_part_eV": -0.81, "screening_part_eV": -0.06, "counted_from": "the Fermi level", "reference_counted_from": "the Fermi level"}, "ground_state": {"method": "r²SCAN", "program": "our DFT code", "energy_above_hull_meV_per_atom": 20, "magnetic_order": "none"}, "notes_on_the_results": {"notes": ["The remaining notes are on the crystal's structure and ground state.", "The crystal lies 20 meV per atom above another structure of this formula, one from the Materials Project in space group I4/mmm."]}, "run_times": {"this_property": ["VASP, r²SCAN ground state with its core levels, 2 runs: 42 s (1 atom, 20×20×20 k-mesh) and 2.7 min (8 atoms, 891 k-points) on 16 vCPUs (AMD EPYC).", "VASP, r²SCAN ΔSCF core-level binding energy from a ground state and a core-hole run, 2 runs: 4.8 min (27 atoms, 75 k-points) and 11 min (48 atoms, 36 k-points) on 16 vCPUs (AMD EPYC).", "Together these used 5.0 vCPU-hours.", "Its runs, timed or not, include those on its reference."]}}